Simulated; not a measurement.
{"formula": "Zr4MnRu3", "space_group": "P4/mmm", "property": "relaxed structure and formation energy", "method": {"name": "r²SCAN", "program": "dft", "known_error": "On magnetic metals in our tests, it missed measured formation enthalpies by 0.08 eV per atom and volumes by 2% on average. Its competing phases and elements may have used any of our builds. Put on one zero, their energies agreed within 0.13 meV per atom in nine of ten, but about one magnetic run in fifty ended in another state."}, "notes": ["A learned potential took the relaxation's first steps, and DFT finished it. No distortion of lower symmetry was looked for, except any that an order of spins or orbitals brings, so the crystal may be unstable against one.", "The hull is built from a list of measured and predicted phases of these elements, in the same method. Most of those were relaxed by a learned potential and then loosely by DFT, which in a few left the potential's cell as it was.", "In our tests the cohesive energies of 22 transition metals missed by 0.4 eV per atom on average, and a compound carries its elements' errors in proportion.", "The states at the Fermi level are averaged over about 0.1 eV.", "A label such as Zr1 counts that element's sites, in the structure's order.", "The formation energy is relative to ω-Zr (lower in r²SCAN than its usual form), antiferromagnetic δ-Mn (lower in r²SCAN than its usual form) and hcp Ru.", "Our list of phases has no other structure of this formula, so none was compared.", "r²SCAN can give a metal moments that are too large, or that the real one lacks, and can choose the wrong order."], "values": {"formation_energy_eV_per_atom": -0.534, "energy_above_hull_meV_per_atom": 38, "cohesive_energy_eV_per_atom": 6.14, "band_gap_eV": 0.0, "states_at_fermi_level_per_eV_per_atom": 0.5, "unenhanced_sommerfeld_coefficient_mJ_per_K2_per_mol_of_atoms": 1.19, "density_g_per_cm3": 8.53, "volume_Å3_per_atom": 17.59, "magnetic_order": "ferromagnetic", "kind_of_order_is_decided_in_this_method": true, "net_moment_μB_per_formula_unit": 2.05, "dimensions_of_bonding": 3, "is_polar": false, "nearest_neighbours_Å": {"Zr–Ru": 2.81, "Zr–Mn": 2.89}, "neighbours": {"Zr1": "4 Ru at 2.83 Å, 4 Mn at 2.89 Å and 6 Zr (4 at 3.25, 1 at 3.27 and 1 at 3.52 Å)", "Zr2": "8 Ru (4 at 2.81 and 4 at 2.82 Å) and 6 Zr (4 at 3.25, 1 at 3.27 and 1 at 3.28 Å)", "Mn": "8 Zr at 2.89 Å and 4 Mn at 3.25 Å", "Ru1": "8 Zr at 2.82 Å and 6 Ru (4 at 3.25 and 2 at 3.26 Å)", "Ru2": "8 Zr (4 at 2.81 and 4 at 2.83 Å) and 5 Ru (4 at 3.25 and 1 at 3.26 Å)"}, "shortest_distances_of_other_pairs_Å": {"Mn–Ru": 3.42}, "lowest_mixture_of_other_formulas": [{"formula": "ZrRu", "space_group": "Pm-3m", "share_of_atoms": 0.75, "formation_energy_eV_per_atom": -0.72, "structure_is_from": "the Materials Project"}, {"formula": "ZrMn2", "space_group": "P6_3/mmc", "share_of_atoms": 0.188, "formation_energy_eV_per_atom": -0.171, "structure_is_from": "the Materials Project"}, {"formula": "Zr", "share_of_atoms": 0.062}], "energy_above_that_mixture_meV_per_atom": 38}, "structure": {"cell": {"a": 3.246, "c": 13.353}, "sites": [["Zr", "2g", 0, 0, 0.1319], ["Zr", "2g", 0, 0, 0.377], ["Mn", "1c", 0.5, 0.5, 0], ["Ru", "1d", 0.5, 0.5, 0.5], ["Ru", "2h", 0.5, 0.5, 0.2558]], "relaxed_in": "r²SCAN", "before_relaxation": {"source": "a calculated one from the Alexandria database", "space_group": "P4/mmm", "cell": {"a": 3.255, "c": 13.061}, "sites": [["Zr", "2g", 0, 0, 0.1198], ["Zr", "2g", 0, 0, 0.3731], ["Mn", "1c", 0.5, 0.5, 0], ["Ru", "1d", 0.5, 0.5, 0.5], ["Ru", "2h", 0.5, 0.5, 0.2497]]}}, "run_times": {"relaxation_and_ground_state": ["The learned potential PET-OMat, first guess at the structure, which DFT may not use (8 atoms): 8 s on 4 vCPUs (Intel Xeon).", "r²SCAN single point, 2 runs (8 atoms, spin-polarised): 19 s (64 k-points) and 37 s (256 k-points, light settings) on 4 vCPUs (AMD EPYC).", "r²SCAN relaxation, 2 runs (spin-polarised): 18 s (8 atoms, 256 k-points, 7 steps) and 73 s (16 atoms, 324 k-points, 8 steps) on 16 vCPUs (AMD EPYC).", "r²SCAN single point, 6 runs (spin-polarised): from 19 s (8 atoms, 256 k-points, light settings) to 38 s (8 atoms, 676 k-points) on 4 vCPUs (AMD EPYC), summing to 2.7 min.", "r²SCAN single point, 7 runs (spin-polarised): from 8 s (16 atoms, 128 k-points, light settings) to 81 s (32 atoms, 242 k-points) on 16 vCPUs (AMD EPYC), summing to 3.5 min.", "r²SCAN single point with band energies (8 atoms, 968 k-points, bands at 169 k-points, spin-polarised): 17 s on 16 vCPUs (AMD EPYC).", "Together these used 99 vCPU-minutes."]}}